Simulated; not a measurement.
{"step": "Ni(CH2CHCH2)2* → Ni(CH2CHCH2)* + CH2CHCH2*", "covered_by": "H*, 10 in the cell, or 10.7 a nm²", "face": "NiAl(110)", "about": "Part of a network of reactions for the thermal atomic layer deposition of NiAl on itself. The slab was cut from the crystal at rev-vdW-DF2's lattice (a = 2.881 Å), and is 6.2 Å thick, with its lowest 50% of atoms held and Al and Ni outermost. In rev-vdW-DF2 it had the lowest surface energy of 8 endings of 5 low-index faces that aren't polar, each in its smallest cell, at chemical potentials midway between those of the film's equilibria with its two neighbouring solids. In rev-vdW-DF2's tests of this slab with Cl, CO and an adatom, a finer k-mesh than the energies' moved an energy of adsorption by up to 0.02 eV (1.2%), a wider cell (where the site was the same) by 0.01 eV (1.1%), and more held layers by 0.04 eV (2.9%), where the percentages are of those energies' mean size.", "method": "Plane-wave PAW DFT in our DFT code. rev-vdW-DF2 made the structures and vibrations, from starts that learned potentials proposed, and r²SCAN+rVV10, optB88-vdW and RPBE are single points on those structures. optB88-vdW is close kin to rev-vdW-DF2, so their agreement shows little. RPBE has no dispersion, so it binds large fragments too weakly, to the slab and to each other. A star marks what is adsorbed. Energies are electronic, with no zero-point energy unless they say so. PET-MAD ran with D3 dispersion. The slab is Al32Ni32, with its lowest 32 atoms held, in a cell of 0.94 nm² by 25 Å, with a dipole correction. Its k-mesh is 2×2 shifted for structures and 3×3 for energies, which are extrapolated from a Gaussian smearing of 0.2 eV. Each energy had a search for lower electronic states. rev-vdW-DF2's also tested for a magnet, and the other methods have spin only where it found one. In a bond or a structure the slab's atoms are marked (s) and the layer's (l), and z is from the slab's highest atom under the layer alone. Atoms count as bonded within 1.22 times the sum of their covalent radii plus 0.1 Å, and hollows of different stacking aren't told apart. Wavenumbers are with the slab held still, so by the reduced mass the stretch of a bond to one of its atoms is too low, by up to about half where that atom is much the lighter. The layer is held still too, so the stretch of a heavy atom's bond to one of its light atoms can be several times too low. The layer's copies are spectators, and whatever the equation names is added to them. Every structure has that same count, which stay whole on the slab but are arranged anew, and its energy is taken against the layer alone, as its own search arranged it, which needn't be the lowest way. What is added can squeeze the spectators into the rest of a small cell, which can cost more than on a wide face at this coverage. Only a metal atom that is added, bare or in a complex, may bond to spectators, and not if one of its ligands is their like. Any other bond to one counts as another species, and so as another step. Whether such a layer would form, or last at a process's temperature, isn't tested here. Each reactant and product is at its lowest found, in a cell of its own with the whole layer. But Ni(CH2CHCH2)2* was sought by landing the free molecule, so a lower form may lie behind a barrier. A path may pass through such a form, and the values still count from the given one.", "the_layer_alone_in_rev-vdW-DF2": {"copies_by_their_bonds": {"H to 1 Al and 2 Ni": 6, "H to 1 Al and 1 Ni": 4}}, "search": "The learned potential PET-MAD began 32 scans, tried tops in 80 further arrangements of the spectators, and refined the lowest. DFT tried 3 of its lowest paths, and a lower one may exist. Moves between sites, of the spectators too, are taken to be faster than the step.", "known_errors": ["Against 15 barriers of small molecules on Ru, Rh, Ir and NiAl, derived from measurements (three are those of functionals that match molecular beams, one of them RPBE), the mean absolute error was 0.41 eV (46% of the mean size) in rev-vdW-DF2, 0.50 (55%) in r²SCAN+rVV10, 0.35 (39%) in optB88-vdW and 0.16 (18%) in RPBE. On average rev-vdW-DF2 put the 7 from the gas 0.56 eV (77%) too low, the 5 splittings on the surface 0.29 eV (31%) too low and the 3 recombinations 0.28 eV (22%) too high. In rev-vdW-DF2, 29 differences between them of over 0.2 eV (0.87 on average) were 58% off, and 86% had the right sign. So rev-vdW-DF2 missed our pass mark (0.2 eV and 25%, with differences under 50% off and 85% right in sign). RPBE met it. Trends between faces are barely tested. No measured case had a halogen, a precursor or a large ligand, or was on Mo or a silicide.", "In all 26 whole reactions that were checked against tabulated enthalpies (of metal halides, carbonyls and RuO₄), all four methods put the way from the gaseous precursor to the film too far uphill, by a mean 1.6 to 1.9 eV a molecule (47% to 57% of the mean size). Their spread doesn't show this error, and how it's shared among the steps is unknown.", "That check is of clean faces. Among spectators only two values were checked, water's binding among O on Ru and CO's barrier to burning among O on Rh (with 0.44 of a layer, against the measured 0.5), and the mean absolute error was 0.18 eV (20% of the mean size) in rev-vdW-DF2, 0.33 (37%) in r²SCAN+rVV10, 0.18 (21%) in optB88-vdW and 0.27 (30%) in RPBE. These are too few for a pass.", "A lower arrangement may exist. A fragment that is no step's reactant has seldom had such a start.", "Of 161 random states and tops on covered faces, a search twice as long from another seed found one lower by over 0.1 eV for 29 (18%), by 1.12 eV at most, and only a higher one for 25. It found one for 1 of the 2 that had none.", "In 14 random cases with no spin in the narrower cells, VASP's r²SCAN+rVV10 gave the saddles' heights over their two ends within 0.008 eV of this program's on average (1.0% of their mean size), and 0.04 eV at worst."], "outcome": "The top is a saddle that was converged on DFT's forces, with a negative curvature along its mode. DFT relaxations from its two sides gave the structures before and after it. Those could stop at 0.05 eV/Å, so either may be a shelf and no true minimum.", "top_above_the_reactants_eV": {"covered": {"rev-vdW-DF2": 0.05, "r²SCAN+rVV10": 0.08, "optB88-vdW": 0.0, "RPBE": -0.06, "range": "0.14 eV, of values near zero (0.08 eV without RPBE)"}, "clean": {"rev-vdW-DF2": 0.13, "r²SCAN+rVV10": 0.22, "optB88-vdW": 0.04, "RPBE": -0.07}}, "top_above_the_free_molecule_eV": {"covered": {"rev-vdW-DF2": -0.74, "r²SCAN+rVV10": -0.7, "optB88-vdW": -0.93, "RPBE": 0.73, "range": "1.66 eV, 214% of their mean size (0.23 eV without RPBE)", "signs": "differ, but only by RPBE's"}, "clean": {"rev-vdW-DF2": -0.84, "r²SCAN+rVV10": -0.87, "optB88-vdW": -0.96, "RPBE": 0.49}}, "rise_of_the_top_from_the_clean_face_eV": {"rev-vdW-DF2": 0.1, "r²SCAN+rVV10": 0.17, "optB88-vdW": 0.03, "RPBE": 0.24, "range": "0.21 eV, 156% of their mean size (0.14 eV without RPBE)", "signs": "too near zero to tell"}, "entrance": "PET-MAD pressed the molecule through the layer onto the slab and lifted it off in several ways, and DFT relaxed only the highest point of the lowest one or two, with the height of its centre held and springs that keep its bonds from stretching far, which can raise it. A point whose layer then moved by over 0.8 Å is passed over, so the easiest way in may be lower. It lay 2.9 Å from the slab, and at -0.46 eV against the free molecule in rev-vdW-DF2. So no clear barrier over the gas was seen, but the potential may hide one further in.", "rates": {"about": "By transition-state theory, at kT/h over the highest in free energy of the top and the two sides, with no tunnelling, diffusion or count of equivalent paths. Where two fragments meet, a constant is per site, and is to be multiplied by both coverages. The adsorbate's atoms vibrate harmonically on a rigid slab, with imaginary modes and those under 50 cm⁻¹ raised to that, which understates the entropy of what is loosely bound. They leave out the layer's own vibrations and the entropy of its arrangements. The products apart have no energy here, so no rise to them is counted.", "°C": [200, 300, 400], "forward": {"rev-vdW-DF2_zero_point_change_to_the_top_eV": 0.0, "rev-vdW-DF2_prefactor_over_the_top_at_300_°C_per_s": "7.1e+12", "log10_rate_constant_per_s": {"rev-vdW-DF2": [12.3, 12.4, 12.5], "r²SCAN+rVV10": [11.9, 12.1, 12.2], "optB88-vdW": [12.8, 12.8, 12.9], "RPBE": [13.0, 13.1, 13.1], "range": [1.1, 1.0, 0.9], "range_without_RPBE": [0.9, 0.7, 0.7]}}, "from_the_gas": {"about": "Of an ideal gas that is trapped at every collision, and then either leaves or takes this step, on 15 sites a nm². It assumes a free way to where the path begins, which may be a ready hole in the layer, so the real chance may be orders of magnitude lower.", "collisions_per_site_and_s_at_10_Pa": [6800.0, 6200.0, 5700.0], "log10_chance_per_collision_if_the_way_in_is_free": {"rev-vdW-DF2": [0.0, 0.0, -0.2], "r²SCAN+rVV10": [0.0, -0.1, -0.4], "optB88-vdW": [0.0, 0.0, 0.0], "RPBE": [-13.9, -12.2, -10.9], "range": [13.9, 12.2, 10.9], "range_without_RPBE": [0.0, 0.1, 0.4]}}}, "in_rev-vdW-DF2": {"apart": {"Ni(CH2CHCH2)2*": "Ni to 2 Al and 2 Ni; C to 1 Al (×2)"}, "along_the_path": {"before": {"eV_against_the_top_on_the_structures_mesh": -0.01, "parting_Ni1–C2_Å": 2.27, "bonded": "Ni to 2 Al and 2 Ni; C to 1 Al"}, "top": {"eV_against_the_top_on_the_structures_mesh": 0.0, "parting_Ni1–C2_Å": 2.67, "bonded": "Ni to 2 Al and 2 Ni; C to 1 Al"}, "after": {"eV_against_the_top_on_the_structures_mesh": -0.17, "parting_Ni1–C2_Å": 5.21, "bonded": "Ni to 2 Al and 2 Ni; C to 1 Al"}}, "at_the_top": {"bonds_to_the_slab_Å": {"Ni1–Al(s)": [2.41, 2.46], "Ni1–Ni(s)": [2.47, 2.63], "C7–Al(s)": [2.07]}, "own_bonds_Å": {"C2–C5": 1.36, "C5–C7": 1.47, "Ni1–C10": 2.16, "Ni1–C13": 2.02, "C10–C13": 1.4, "Ni1–C15": 2.12, "C13–C15": 1.42}, "bader_charge_e": -1.24, "bader_charges_e": {"Ni1": -0.32, "C2": -0.1, "C5": -0.04, "C7": -0.54, "C10": -0.14, "C13": -0.08, "C15": -0.18}, "work_function_eV": {"the_layer_alone": 4.58, "with_it": 4.33}, "wavenumbers_cm-1": "29i 59 92 101 131 144 147 165 183 236 254 277 328 383 396 437 491 641 655 677 719 833 843 878 907 917 945 979 988 1000 1007 1176 1197 1227 1276 1374 1386 1414 1435 1479 1550 2950 3010 3011 3048 3052 3056 3063 3091 3139 3154", "to_the_nearest_spectators_Å": ["H12–H(l) 1.98", "H3–H(l) 2.10", "H12–H(l) 2.41"], "structure_Å": "Ni1 0.00 0.00 1.71; C2 -1.07 -1.97 3.18; H3 -1.16 -2.97 2.74; H4 -0.20 -1.82 3.82; C5 -2.10 -1.08 3.10; H6 -1.99 -0.12 3.61; C7 -3.38 -1.31 2.42; H8 -3.74 -2.34 2.56; H9 -4.16 -0.61 2.76; C10 -0.12 1.69 3.05; H11 -1.05 1.96 3.55; H12 0.37 2.49 2.51; C13 0.62 0.59 3.53; H14 0.19 0.00 4.35; C15 1.77 0.09 2.87; H16 2.47 0.80 2.41; H17 2.25 -0.82 3.26; Al(s) -1.46 1.12 0.09; Al(s) 1.60 -0.87 0.13; Ni(s) -0.85 -1.27 -0.23; Ni(s) 1.00 1.53 -0.18; Al(s) -3.25 -1.10 0.36; H(l) 1.31 2.89 0.81; H(l) -1.37 -2.56 0.70; H(l) -1.33 3.55 1.17"}}, "notes": ["Where a top lies below the reactants or the products, the barrier is only the rise to the higher of those.", "In RPBE the reactant lies above the free molecule at this structure, so barriers and rates from that state mean little there."], "run_times": ["a search for a fragment's layers with the learned potential PET-MAD (86 atoms): 990 s on 16 vCPUs (AMD EPYC).", "anneals by molecular dynamics, and relaxations with a learned potential, and not DFT (74 atoms): 138 s on one shared H100.", "relaxations with a learned potential, and not DFT (74 atoms): 2 s on one shared H100.", "rev-vdW-DF2 relaxation of a slab in our DFT code, 5 runs (74 atoms): 25 to 122 s each on 16 vCPUs (AMD EPYC, Intel Xeon).", "rev-vdW-DF2 single point on a slab in our DFT code, with a search for lower electronic states, 4 runs (74 to 91 atoms): 16 to 272 s each on 16 vCPUs (AMD EPYC, Intel Xeon).", "a search for a fragment's poses with the learned potential PET-MAD (81 atoms): 449 s on 16 vCPUs (AMD EPYC).", "a search for a step's saddles with the learned potential PET-MAD, 2 runs (81 to 91 atoms): 1,380 to 1,567 s each on 16 vCPUs (AMD EPYC).", "a search for a fragment's poses among spectators with the learned potential PET-MAD (91 atoms): 1,450 s on 16 vCPUs (Intel Xeon).", "rev-vdW-DF2 search for a saddle and its ends in our DFT code, with the learned potential PET-MAD choosing the steps (91 atoms): 652 s on 16 vCPUs (AMD EPYC).", "r²SCAN+rVV10 single point on a slab in our DFT code, with a search for lower electronic states, 2 runs (74 to 91 atoms): 84 to 406 s each on 16 vCPUs (AMD EPYC, Intel Xeon).", "optB88-vdW single point on a slab in our DFT code, with a search for lower electronic states, 2 runs (74 to 91 atoms): 90 to 96 s each on 16 vCPUs (Intel Xeon).", "RPBE single point on a slab in our DFT code, with a search for lower electronic states, 2 runs (74 to 91 atoms): 26 to 31 s each on 16 vCPUs (AMD EPYC, Intel Xeon).", "rev-vdW-DF2 force constants of an adsorbate by finite differences in our DFT code, 3 runs (91 atoms): 250 to 414 s each on 16 vCPUs (AMD EPYC)."]}